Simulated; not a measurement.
{"formula": "NbO2I", "space_group": "Pnma", "property": "electronic permittivity and Born charges", "method": {"name": "HSE06 perturbation theory, with the ions held, on the structure from r²SCAN+rVV10", "program": "dft", "known_error": "In our tests of HSE06 on 19 crystals without moments, the electronic permittivity was typically 2% from the measured one, and at worst 35% too low."}, "notes": ["The indices and the reflectance, at normal incidence, hold well below the gap and above the vibrations, and the polarisability is by Clausius and Mossotti's relation. A single permittivity is a mean over directions, and the single index and the reflectance follow from the mean electronic permittivity. The principal indices are listed lowest first, and the birefringence is their spread.", "Tensors have x along a and y in the plane of a and b, and a Born tensor is that of the atom at its site's listed position, with a row for each direction of the field. An element's sites are numbered in the structure's order.", "The structure's stability wasn't tested in HSE06.", "The values leave out spin–orbit coupling.", "The remaining notes are on the crystal's structure and ground state.", "The gap in r²SCAN+rVV10 is typically 20 to 30% too narrow, by our tests."], "caution": "Some of these results are doubtful; see the notes after them.", "values": {"electronic_permittivity": 5.77, "refractive_index": 2.4, "principal_refractive_indices": [2.3, 2.359, 2.541], "birefringence": 0.24, "reflectance_below_the_gap": 0.17, "electronic_polarisability_Å3_per_formula_unit": 11.3, "electronic_permittivity_tensor": [[5.57, 0, 0], [0, 6.46, 0], [0, 0, 5.29]], "born_charges_e": [{"site": "Nb", "mean": 6.33, "tensor": [[4.71, 0, 0.51], [0, 6.78, 0], [0.22, 0, 7.5]]}, {"site": "O1", "mean": -2.91, "tensor": [[-1.0, 0, -0.16], [0, -1.36, 0], [-0.11, 0, -6.37]]}, {"site": "O2", "mean": -2.57, "tensor": [[-2.73, 0, 0.38], [0, -3.98, 0], [0.19, 0, -1.02]]}, {"site": "I", "mean": -0.85, "tensor": [[-0.98, 0, -0.02], [0, -1.44, 0], [-0.07, 0, -0.11]]}]}, "structure": {"cell": {"a": 20.953, "b": 3.763, "c": 3.917}, "sites": [["Nb", "4c", 0.0662, 0.25, 0.0473], ["O", "4c", 0.0723, 0.25, 0.5041], ["O", "4c", 0.4679, 0.25, 0.4948], ["I", "4c", 0.3251, 0.25, 0.4984]], "relaxed_in": "r²SCAN+rVV10", "starting_structure": "a calculated one from the Materials Project"}, "ground_state": {"method": "r²SCAN+rVV10", "program": "dft", "energy_above_hull_meV_per_atom": 0, "magnetic_order": "none"}, "notes_on_the_results": {"notes": ["Light that passes straight through the layers has indices of 2.300 and 2.541, which differ by 0.240.", "Where the gap without exact exchange is narrow or closed, as it is here, HSE06's electronic permittivity can be far off."]}, "run_times": {"this_property": ["HSE06 single point (16 atoms, 30 k-points): 41 s on 16 vCPUs (Intel Xeon).", "HSE06 DFPT permittivity and Born charges with their ground state (16 atoms, 30 k-points, further k-points of its own for the field's response): 6.5 min on 32 vCPUs (Intel Xeon).", "Together these used 3.6 vCPU-hours."]}}